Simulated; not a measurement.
{"formula": "Zr3CoIr2Ga2Al", "space_group": "Amm2", "property": "orbital make-up of the electronic states", "method": {"name": "r²SCAN, with Löwdin's projections of the states", "program": "our DFT code", "known_error": "In our tests on 61 crystals, our DFT code and VASP agreed within 0.05 eV on a centre and 1 point on a share nine times in ten, but another choice of orbitals often changes a share by 10 to 60% of itself, and typically moves a centre by 0.1 eV, or by 0.3 for an early metal's d and 0.7 for a metal's p."}, "notes": ["Our DFT code projects the states on free atoms' orbitals, made orthogonal by Löwdin's method, and our own script averages over energy, so counts and shares are approximate.", "A shell's centre is the mean energy of the middle 80% of its filled states, over all its element's atoms, and its marks are the means around their 10% and 90% points. Its count includes its share of the bonds, so a formally empty shell has one too.", "Energies are from the Fermi level, and states are counted down to −12 eV, or −17 for Zr 4d, Ga 4s, Ga 4p and Al 3p. A shell may have gaps between its marks, so its centre is a mean and needn't be a level. Weight in a distant band can pull a mark far out, and the centre too.", "Densities of states are of both spins, and are converged to about 5%, except beside narrow peaks and in dips. Those at the Fermi level are averaged over about 0.1 eV, so beside a steep edge they take in its tail.", "The rest of the states lies in shells that aren't named, such as most elements' outer s, or in no orbital, as between the atoms. Most metals' empty p shells aren't projected on, so their neighbours' counts and shares take in part of that weight.", "These states are calculated without spin–orbit coupling, which would split Ir 5d.", "The remaining notes are on the crystal's structure and ground state.", "r²SCAN puts the magnetic metals Cr, Fe and Co too low in energy beside many of their compounds, so one that has been made can seem unstable, most of all where that element is among its competing phases.", "r²SCAN can give a metal moments that are too large, or that the real one lacks, and can choose the wrong order."], "caution": "The crystal's structure or ground state is in some doubt; see the notes after the results.", "structure": {"cell": {"a": 3.289, "b": 12.587, "c": 7.229}, "sites": [["Zr", "2a", 0, 0, 0], ["Zr", "4d", 0, 0.1972, 0.4176], ["Co", "2a", 0, 0, 0.6122], ["Ir", "4e", 0.5, 0.1647, 0.1158], ["Ga", "4e", 0.5, 0.1307, 0.7411], ["Al", "2b", 0.5, 0, 0.3528]], "relaxed_in": "r²SCAN", "starting_structure": "a calculated one from the Open Quantum Materials Database"}, "values": {"filled_shells": {"Zr 4d": {"electrons_per_atom": 3.0, "centre_eV": -2.68, "lower_mark_eV": -5.6, "upper_mark_eV": -0.5}, "Co 3d": {"electrons_per_atom": 7.9, "centre_eV": -1.82, "lower_mark_eV": -3.2, "upper_mark_eV": -0.8}, "Ir 5d": {"electrons_per_atom": 7.9, "centre_eV": -3.22, "lower_mark_eV": -4.6, "upper_mark_eV": -1.7}, "Ga 4s": {"electrons_per_atom": 1.2, "centre_eV": -6.88, "lower_mark_eV": -8.8, "upper_mark_eV": -2.7}, "Ga 4p": {"electrons_per_atom": 2.4, "centre_eV": -3.0, "lower_mark_eV": -6.3, "upper_mark_eV": -0.5}, "Al 3p": {"electrons_per_atom": 2.3, "centre_eV": -3.02, "lower_mark_eV": -6.2, "upper_mark_eV": -0.5}}, "states_at_the_fermi_level_per_eV_per_atom": 0.47, "mean_states_per_eV_per_atom_in_ranges_from_the_fermi_level": {"−1.5 to 0 eV": 0.74, "−0.3 to 0 eV": 0.48, "0 to 0.3 eV": 0.33, "0 to 1.5 eV": 0.48}, "shares_at_the_fermi_level_percent": {"Zr 4d": 40, "Ir 5d": 18, "Ga 4p": 16, "Co 3d": 10, "Al 3p": 8, "Ga 4s": 1, "the rest": 8}, "states_at_the_fermi_level_per_eV_per_atom_of_its_element": {"Zr 4d": 0.55, "Co 3d": 0.44, "Ir 5d": 0.37, "Ga 4s": 0.013, "Ga 4p": 0.34, "Al 3p": 0.34}}, "ground_state": {"method": "r²SCAN", "program": "our DFT code", "energy_above_hull_meV_per_atom": 17, "magnetic_order": "ferromagnetic", "kind_of_order_is_decided_in_this_method": false}, "notes_on_the_results": {"notes": ["Within 1.5 eV of the Fermi level the density of states, per eV and atom and averaged over about 0.1 eV, is highest (1.01) at +1.25 eV. It stays above half of that from +0.98 to +1.43 eV. Within 1.5 eV of the Fermi level it is lowest (0.21) at +0.45 eV.", "The remaining notes are on the crystal's structure and ground state.", "The magnetic order is undecided, since the lowest states are too close to rank with confidence."]}, "run_times": {"this_property": ["Our DFT code, r²SCAN single point with density of states (9 atoms, 396 k-points, 2,420-point k-mesh for the density of states, spin-polarised): 1.7 min on 16 vCPUs (AMD EPYC)."]}}